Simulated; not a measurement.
{"formula": "GaOBr", "space_group": "Pca2_1", "property": "relaxed structure and formation energy", "method": {"name": "r²SCAN+rVV10", "program": "dft", "known_error": "On layered crystals in our tests, it missed measured formation enthalpies by 0.08 eV per atom and volumes by 1.9% on average. Its competing phases and elements may have used any of our builds. Put on one zero, their energies agreed within 0.13 meV per atom in nine of ten, but about one magnetic run in fifty ended in another state."}, "notes": ["A learned potential took the relaxation's first steps, and DFT finished it. No distortion of lower symmetry was looked for, except any that an order of spins or orbitals brings, so the crystal may be unstable against one.", "The hull is built from a list of measured and predicted phases of these elements, in the same method. Most of those were relaxed by a learned potential and then loosely by DFT, which in a few left the potential's cell as it was.", "The formation energy is relative to α-Ga, O₂ molecules and solid Br₂.", "The gap in r²SCAN+rVV10 is typically 20 to 30% too narrow, by our tests."], "caution": "Some of these results are doubtful; see the notes after them.", "values": {"formation_energy_eV_per_atom": -1.594, "energy_above_hull_meV_per_atom": 5, "cohesive_energy_eV_per_atom": 4.05, "band_gap_eV": 2.48, "gap_is_direct": true, "least_direct_gap_eV": 2.48, "density_g_per_cm3": 4.35, "volume_Å3_per_atom": 21.1, "magnetic_order": "none", "dimensions_of_bonding": 2, "is_polar": true, "nearest_neighbours_Å": {"Ga–O": 1.86, "Ga–Br": 2.25}, "neighbours": {"Ga": "3 O (1 at 1.86, 1 at 1.88 and 1 at 1.89 Å) and 1 Br at 2.25 Å [GaO₃Br tetrahedron, angles 102 to 122°]", "O": "3 Ga (1 at 1.86, 1 at 1.88 and 1 at 1.89 Å)", "Br": "1 Ga at 2.25 Å"}, "shortest_distances_of_other_pairs_Å": {"Ga–Ga": 3.16}, "lowest_mixture_of_other_formulas": [{"formula": "Ga2O3", "space_group": "C2/m", "share_of_atoms": 0.556, "formation_energy_eV_per_atom": -2.147, "structure_is_from": "the Materials Project"}, {"formula": "GaBr3", "space_group": "P2_1/c", "share_of_atoms": 0.444, "formation_energy_eV_per_atom": -0.912, "structure_is_from": "the Materials Project"}], "energy_above_that_mixture_meV_per_atom": 5}, "structure": {"cell": {"a": 5.708, "b": 8.718, "c": 5.087}, "sites": [["Ga", "4a", 0.0851, 0.0992, 0], ["O", "4a", 0.1278, 0.0395, 0.3475], ["Br", "4a", 0.0071, 0.6585, 0.3888]], "relaxed_in": "r²SCAN+rVV10", "before_relaxation": {"source": "a calculated one, made by putting other elements into a structure from the Materials Project or the Crystallography Open Database and relaxing it with the learned potential PET-OMat", "space_group": "Pca2_1", "cell": {"a": 5.803, "b": 9.206, "c": 5.268}, "sites": [["Ga", "4a", 0.0859, 0.0932, 0], ["O", "4a", 0.1327, 0.0329, 0.3407], ["Br", "4a", 0.0039, 0.6697, 0.4337]]}}, "notes_on_the_results": {"notes": ["Through its 3 O and 1 Br, Ga shares corners with 6 Ga (Ga–O–Ga 115 to 125°).", "The strongest bonds, judged by their lengths, form layers, and the shortest contact between those is Br–Br at 3.76 Å.", "Learned potentials relaxed some other structures of this formula and put them higher, and DFT didn't calculate them, so one may still be lower.", "No moments survive from a start with parallel spins.", "The band gap is direct, at Γ."]}, "run_times": {"relaxation_and_ground_state": ["r²SCAN+rVV10 single point (12 atoms, 36 k-points, spin-polarised): 23 s on 4 vCPUs (Intel Xeon).", "r²SCAN+rVV10 relaxation (12 atoms, 36 k-points, 7 steps): 38 s on 4 vCPUs (Intel Xeon).", "r²SCAN+rVV10 relaxation (12 atoms, 150 k-points, 2 steps): 12 s on 16 vCPUs (Intel Xeon).", "r²SCAN+rVV10 single point with band energies (12 atoms, 36 k-points, bands at 70 k-points): 24 s on 16 vCPUs (Intel Xeon).", "r²SCAN+rVV10 single point with band energies (12 atoms, 36 k-points, bands at 4 k-points): 11 s on 4 vCPUs (Intel Xeon).", "Together these used 14 vCPU-minutes."]}}